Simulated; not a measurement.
{"formula": "Ni2SnSb", "space_group": "P-6m2", "property": "plasma frequency and Fermi velocity", "method": {"name": "r²SCAN", "program": "The DFT code and BoltzTraP2 26.3.1", "known_error": "In our tests on 28 metals, its plasma frequencies missed the measured ones by 13% in the median and were mostly too high, most of all in the magnets Fe and FeSn, at 1.7 and 2.6 times the measured."}, "notes": ["BoltzTraP2 interpolated the bands from 560 irreducible k-points. The sums over the Fermi surface are at 300 K, without spin–orbit coupling. The plasma frequency is Drude's, unscreened. All electrons are taken to have one mean free path λ, which isn't calculated. Correlations that make electrons heavier are left out."], "structure": {"cell": {"a": 3.939, "c": 5.057}, "sites": [["Ni", "2g", 0, 0, 0.2528], ["Sn", "1c", "1/3", "2/3", 0], ["Sb", "1f", "2/3", "1/3", 0.5]], "relaxed_in": "r²SCAN", "starting_structure": "a calculated one, made by putting other elements into a structure from the Materials Project or the Crystallography Open Database and relaxing it with the learned potential PET-OMat"}, "values": {"plasma_frequency_eV": 6.3, "rms_fermi_velocity_1e5_m_per_s": 7.21, "resistivity_times_mean_free_path_1e-16_ohm_m2": 9.66, "lowest_plasma_frequency_eV": 4.84, "highest_plasma_frequency_eV": 6.91, "resistivity_times_mean_free_path_along_best_axis_1e-16_ohm_m2": 8.08, "resistivity_times_mean_free_path_along_worst_axis_1e-16_ohm_m2": 15.9}, "ground_state": {"method": "r²SCAN", "program": "dft", "energy_above_hull_meV_per_atom": 0, "magnetic_order": "none"}, "notes_on_the_results": {"notes": ["The plasma frequency is 6.91 eV in the ab plane and 4.84 along c, with a root mean square of 6.30. On their own k-mesh, these sums have 0.50 states per eV and atom at the Fermi level.", "The resistivity times λ is 8.08 × 10⁻¹⁶ Ω m² in the ab plane and 15.9 along c, with a harmonic mean of 9.66."]}, "run_times": {"this_property": ["r²SCAN single point with band energies, 5 runs (4 atoms, 800 k-points): from 12 s (bands at 95 k-points) to 25 s (bands at 320 k-points) on 4 vCPUs (AMD EPYC), summing to 91 s.", "BoltzTraP2, band interpolation and Boltzmann transport, 3 runs (4 atoms, 4 bands): from 9 s (95 irreducible k-points) to 12 s (231 irreducible k-points) on 4 vCPUs (Intel Xeon), summing to 32 s.", "Together these used 8.2 vCPU-minutes."]}}